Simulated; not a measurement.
{"formula": "Ag2Au5Ga", "space_group": "Pbam", "property": "band gap", "method": {"name": "HSE06, without phonons or spin–orbit coupling", "program": "dft", "known_error": "In our tests HSE06 closed several narrow gaps, of up to 0.3 eV, and an optical one of 0.75 eV. A zero can also be false where the real crystal has a lower symmetry."}, "structure": {"cell": {"a": 5.662, "b": 11.225, "c": 4.353}, "sites": [["Ag", "4g", 0.1832, 0.1432, 0], ["Au", "2b", 0, 0, 0.5], ["Au", "4g", 0.1911, 0.3983, 0], ["Au", "4h", 0.047, 0.7378, 0.5], ["Ga", "2d", 0, 0.5, 0.5]], "relaxed_in": "r²SCAN", "starting_structure": "a calculated one from the Alexandria database"}, "values": {"band_gap_eV": 0.0, "band_gap_with_spin_orbit_eV": null}, "ground_state": {"method": "r²SCAN", "program": "dft", "energy_above_hull_meV_per_atom": 28, "band_gap_eV": 0.0, "band_gap_with_spin_orbit_eV": 0.0, "magnetic_order": "none"}, "notes_on_the_results": {"notes": ["HSE06 with spin–orbit coupling wasn't run, since so plain a metal would have no gap with it either."]}, "run_times": {"this_property": ["HSE06 single point with band energies (16 atoms, 64 k-points, bands at 8 k-points): 62 s on 16 vCPUs (Intel Xeon)."]}}